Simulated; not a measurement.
{"formula": "Y4Au3Ge", "space_group": "Pmm2", "property": "Bader charges", "method": {"name": "r²SCAN, with Bader's analysis of the density", "program": "our DFT code", "known_error": "In our tests on over 100 crystals, our DFT code's and VASP's mean charges of an element differed by 0.01 e in the median, and by about 0.3 e at most, in perchlorates, where our DFT code's match a calculation with all the electrons."}, "notes": ["Sites are numbered by element in the order of the structure's list, and are given only where an element's atoms differ by 0.05 e or more.", "A Bader charge is not an oxidation state: in a salt it's usually smaller, and in an alloy it also counts how the atoms share the space.", "Our own script averages the atoms' charges, and gives any maximum of the density on a bond between two like atoms of a non-metal or metalloid to those atoms.", "Electrons between the atoms, as in an electride, count as an atom's unless the density has a maximum there.", "The values leave out spin–orbit coupling."], "values": {"mean_charges_e": {"Y": 1.74, "Au": -1.78, "Ge": -1.61}, "charges_of_unlike_sites_e": {"Y1": 1.68, "Y2": 1.76, "Y3": 1.76, "Y4": 1.74}, "mean_basin_volumes_Å3": {"Y": 16.2, "Au": 32.0, "Ge": 29.8}}, "structure": {"cell": {"a": 3.921, "b": 4.404, "c": 11.031}, "sites": [["Y", "1a", 0, 0, 0], ["Y", "1b", 0, 0.5, 0.2743], ["Y", "1c", 0.5, 0, 0.4964], ["Y", "1d", 0.5, 0.5, 0.7767], ["Au", "1a", 0, 0, 0.7274], ["Au", "1b", 0, 0.5, 0.5479], ["Au", "1c", 0.5, 0, 0.2208], ["Ge", "1d", 0.5, 0.5, 0.052]], "relaxed_in": "r²SCAN", "starting_structure": "a calculated one from the Alexandria database"}, "ground_state": {"method": "r²SCAN", "program": "our DFT code", "energy_above_hull_meV_per_atom": 22, "magnetic_order": "none"}, "run_times": {"this_property": ["Our DFT code, r²SCAN single point with Bader charges (8 atoms, 432 k-points): 52 s on 4 vCPUs (AMD EPYC)."]}}